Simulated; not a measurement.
{"formula": "CaV(AsO4)2", "space_group": "C2/m", "property": "magnetic ground state among collinear orders", "method": {"name": "r²SCAN+U (U = 1 eV on V)", "program": "dft", "known_error": "On oxides and halides with a U in our tests, it told rightly whether a magnet has a net moment or is an antiferromagnet in 158 of 184, missed measured ordered moments by 0.3 μB on average, and gave an order to 10 of 11 that really have none. Its competing phases and elements may have used one too. Put on one zero, their energies agreed within 0.13 meV per atom in nine of ten, but about one magnetic run in fifty ended in another state."}, "notes": ["The moments are spins alone, and a site's is that within a sphere whose radius is about 0.4 of its atom's shortest bond.", "A U can give moments to a compound with one d electron that really has none, as it does the metal SrVO₃, and VO₂, whose ions really pair."], "caution": "Some of these results are doubtful; see the notes after them.", "structure": {"cell": {"a": 7.975, "b": 5.482, "c": 7.028, "beta": 92.34}, "sites": [["Ca", "2a", 0, 0, 0], ["V", "2c", 0, 0, 0.5], ["As", "4i", 0.3671, 0, 0.7253], ["O", "4i", 0.2302, 0, 0.5328], ["O", "4i", 0.2872, 0, 0.9373], ["O", "8j", 0.0147, 0.2426, 0.2936]], "relaxed_in": "r²SCAN+U (U = 1 eV on V)", "starting_structure": "a calculated one from the Alexandria database"}, "values": {"magnetic_order": "antiferromagnetic", "kind_of_order_is_decided_in_this_method": true, "net_moment_μB_per_formula_unit": 0.0, "site_moments_μB": {"V": [0.8, -0.8]}, "list_of_orders": [{"order": "the ground state's order (spins opposed in half of the V–V pairs at 4.84 Å and all at 7.03 Å)", "energy_meV_per_magnetic_atom": -4.0}, {"order": "spins opposed in half of the V–V pairs at 4.84 Å and none at 7.03 Å", "energy_meV_per_magnetic_atom": -4.0}, {"order": "spins opposed in none of the V–V pairs at 4.84 Å and all at 7.03 Å", "energy_meV_per_magnetic_atom": 0.0}, {"order": "parallel spins", "energy_meV_per_magnetic_atom": 0}, {"order": "spins opposed in all of the V–V pairs at 4.84 Å and all at 7.03 Å", "energy_meV_per_magnetic_atom": 1.4}]}, "ground_state": {"method": "r²SCAN+U", "program": "dft", "energy_above_hull_meV_per_atom": 42}, "notes_on_the_results": {"notes": ["By their coarse meshes of k-points, the list's energies can be several meV off.", "Spins are opposed in half of the V–V pairs at 4.84 Å and in all at 5.48 Å. The spins form alternating (1 1 −1) layers, 3.8 Å apart.", "This is the lowest state found from seven collinear starts. The list's distances and energies, per V, are from rougher runs with fewer k-points, on the structure relaxed from parallel spins. With the full k-points, and relaxed only where that promised a gain, this state lies 3.9 meV per V below parallel spins. Relaxing this order promised next to no gain, so its structure is the one to which the parallel start relaxed. The list leaves out further states, from +1.4 up.", "The electrons with a U may settle in several states, and this is the lowest that a search found in this cell."]}}